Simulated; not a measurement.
{"formula": "Ba2NiPdIn4", "space_group": "Amm2", "property": "relaxed structure and formation energy", "method": {"name": "r²SCAN", "program": "dft", "known_error": "On alloys and other crystals with few anions or none in our tests, it missed measured formation enthalpies by 0.05 eV per atom and volumes by 1.5% on average. Its competing phases and elements may have used any of our builds. Put on one zero, their energies agreed within 0.13 meV per atom in nine of ten, but about one magnetic run in fifty ended in another state."}, "notes": ["A learned potential took the relaxation's first steps, and DFT finished it. No distortion of lower symmetry was looked for, except any that an order of spins or orbitals brings, so the crystal may be unstable against one.", "The hull is built from a list of measured and predicted phases of these elements, in the same method. Most of those were relaxed by a learned potential and then loosely by DFT, which in a few left the potential's cell as it was.", "In our tests the cohesive energies of 22 transition metals missed by 0.4 eV per atom on average, and a compound carries its elements' errors in proportion.", "The states at the Fermi level are averaged over about 0.1 eV.", "A label such as Ba1 counts that element's sites, in the structure's order.", "Our list of phases has no other structure of this formula, so none was compared."], "structure": {"cell": {"a": 7.92, "b": 4.498, "c": 11.995}, "sites": [["Ba", "2a", 0, 0, 0], ["Ba", "2b", 0.5, 0, 0.0876], ["Ni", "2a", 0, 0, 0.2671], ["Pd", "2b", 0.5, 0, 0.8184], ["In", "4c", 0.1847, 0, 0.7146], ["In", "4c", 0.2987, 0, 0.369]], "relaxed_in": "r²SCAN", "before_relaxation": {"source": "a calculated one from the Open Quantum Materials Database", "space_group": "Amm2", "cell": {"a": 8.061, "b": 4.553, "c": 11.889}, "sites": [["Ba", "2a", 0, 0, 0], ["Ba", "2b", 0.5, 0, 0.0957], ["Ni", "2a", 0, 0, 0.2707], ["Pd", "2b", 0.5, 0, 0.8225], ["In", "4c", 0.1862, 0, 0.7139], ["In", "4c", 0.2984, 0, 0.3777]]}}, "values": {"formation_energy_eV_per_atom": -0.543, "energy_above_hull_meV_per_atom": 45, "cohesive_energy_eV_per_atom": 3.35, "band_gap_eV": 0.0, "states_at_fermi_level_per_eV_per_atom": 0.48, "unenhanced_sommerfeld_coefficient_mJ_per_K2_per_mol_of_atoms": 1.13, "density_g_per_cm3": 6.99, "volume_Å3_per_atom": 26.71, "magnetic_order": "none", "dimensions_of_bonding": 3, "is_polar": true, "nearest_neighbours_Å": {"Ni–In": 2.66, "Pd–In": 2.79, "Ba–Ni": 3.2, "Ba–Pd": 3.23}, "neighbours": {"Ba1": "3 Ni (1 at 3.20 and 2 at 3.59 Å), 10 In (4 at 3.62 and 6 at 3.72 Å) and 2 Ba at 4.10 Å", "Ba2": "3 Pd (1 at 3.23 and 2 at 3.57 Å), 10 In (4 at 3.69, 2 at 3.73 and 4 at 3.80 Å) and 2 Ba at 4.10 Å", "Ni": "6 In (2 at 2.66 and 4 at 2.76 Å) and 3 Ba (1 at 3.20 and 2 at 3.59 Å)", "Pd": "6 In (2 at 2.79 and 4 at 2.82 Å) and 3 Ba (1 at 3.23 and 2 at 3.57 Å)", "In1": "2 Ni at 2.76 Å, 1 Pd at 2.79 Å, 3 In (1 at 2.93 and 2 at 3.05 Å) and 5 Ba (2 at 3.69 and 3 at 3.72 Å)", "In2": "1 Ni at 2.66 Å, 2 Pd at 2.82 Å, 3 In (2 at 3.05 and 1 at 3.19 Å) and 5 Ba (2 at 3.62, 1 at 3.73 and 2 at 3.80 Å)"}, "lowest_mixture_of_other_formulas": [{"formula": "BaPdIn2", "space_group": "Cmcm", "share_of_atoms": 0.5, "formation_energy_eV_per_atom": -0.685, "structure_is_from": "the Materials Project"}, {"formula": "BaIn2", "space_group": "Imma", "share_of_atoms": 0.375, "formation_energy_eV_per_atom": -0.655, "structure_is_from": "the Materials Project"}, {"formula": "Ni", "share_of_atoms": 0.125}], "energy_above_that_mixture_meV_per_atom": 45}, "notes_on_the_results": {"notes": ["The formation energy is relative to bcc Ba, ferromagnetic fcc Ni, fcc Pd (ferromagnetic in r²SCAN, unlike the real metal; the moments lower that metal by about 10 meV per Pd atom) and tetragonal In.", "No lower state came from starting with parallel or opposed spins."]}, "run_times": {"relaxation_and_ground_state": ["The learned potential PET-OMat, first guess at the structure, which DFT may not use (8 atoms): 8 s on 4 vCPUs (AMD EPYC).", "r²SCAN single point, 6 runs (8 atoms): from 9 s (192 k-points, light settings) to 29 s (432 k-points) on 4 vCPUs (AMD EPYC), summing to 1.8 min.", "r²SCAN single point, 4 runs (16 atoms, 96 k-points, spin-polarised, light settings): 21 to 28 s each on 16 vCPUs (AMD EPYC), summing to 95 s.", "r²SCAN relaxation, 2 runs (8 atoms): 13 s (162 k-points, 5 steps) and 19 s (432 k-points, 4 steps) on 16 vCPUs (AMD EPYC).", "r²SCAN single point with band energies (8 atoms, 240 k-points, bands at 172 k-points): 15 s on 16 vCPUs (AMD EPYC).", "Together these used 46 vCPU-minutes."]}}